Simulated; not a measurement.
{"fragment": "CH3NC", "formula": "C2H3N", "face": "Ir(111)", "about": "Part of a network of reactions for the thermal atomic layer deposition of Ir on itself. The slab was cut from the crystal at rev-vdW-DF2's lattice (a = 3.859 Å), and is 11.1 Å thick, with its lowest 67% of atoms held. In rev-vdW-DF2's tests of this slab with Cl, CO and an adatom, a finer k-mesh than the energies' moved an energy of adsorption by up to 0.02 eV (1.0%), a wider cell (where the site was the same) by 0.05 eV (2.3%), and more held layers by 0.06 eV (2.9%), where the percentages are of those energies' mean size.", "method": "Plane-wave PAW DFT. rev-vdW-DF2 made the structures and vibrations, from starts that learned potentials proposed, and r²SCAN+rVV10, optB88-vdW and RPBE are single points on those structures. optB88-vdW is close kin to rev-vdW-DF2, so their agreement shows little, and RPBE has no dispersion, so it binds large fragments too weakly. A star marks what is adsorbed. Each fragment is alone in its cell on a clean face, where a film that grows is crowded and rough. Energies are electronic, with no zero-point energy unless they say so. The slab is Ir96, with its lowest 64 atoms held, in a cell of 1.03 nm² by 30 Å, with a dipole correction. Its k-mesh is 2×2 shifted for structures and 3×3 shifted for energies, which are extrapolated from a Gaussian smearing of 0.2 eV. Each energy had a search for lower electronic states. rev-vdW-DF2's also tested for a magnet, and the other methods have spin only where it found one. Free molecules and solids were relaxed in rev-vdW-DF2 too, in cells and meshes of their own, and each method has one cutoff for them and the slab. Atoms count as bonded within 1.22 times the sum of their covalent radii plus 0.1 Å, and hollows of different stacking aren't told apart. Wavenumbers are with the slab held still, so by the reduced mass the stretch of a bond to one of its atoms is too low, by up to about half where that atom is much the lighter.", "search": "The learned potential PET-MAD relaxed 112 starts, which were made by docking it at random sites. It then tried 64 changes to the lowest. Another learned potential relaxed 144 more starts. DFT relaxed 5 of the proposed structures.", "known_errors": ["Against 9 binding energies of H, O and small molecules on Ru, Rh and Ir, derived from measurements, the mean absolute error was 0.33 eV (29% of the mean size) in rev-vdW-DF2, 0.49 (43%) in r²SCAN+rVV10, 0.33 (29%) in optB88-vdW and 0.29 (25%) in RPBE. In rev-vdW-DF2, all of them were too strong. RPBE's error is mostly that of NH₃ and two alkanes, which it binds too weakly or not at all. In rev-vdW-DF2, 7 differences between them of over 0.2 eV (0.61 on average) were 25% off, and 100% had the right sign. So rev-vdW-DF2 missed our pass mark (0.2 eV and 25%, with differences under 50% off and 85% right in sign). Trends between faces are barely tested. No measured case had a halogen, a precursor or a large ligand, or was on Mo or a compound.", "A random 75 early fragments were searched again, about three times as hard and from another seed. In rev-vdW-DF2 that found a state over 0.1 eV lower (3% of a mean formation energy) in 6 of them, by at most 0.8 eV. The larger ones among them had had about 50 to 65 starts on PET-MAD, where later ones have 112."], "formation_energy_eV": {"reaction": "2 CH4(g) + NH3(g) → CH3NC* + 4 H2(g)", "rev-vdW-DF2": 2.07, "r²SCAN+rVV10": 2.31, "optB88-vdW": 2.0, "RPBE": 2.71, "range": "0.71 eV, 31% of their mean size (0.31 eV without RPBE)", "signs": "agree"}, "in_rev-vdW-DF2": {"bonded": "C to 1 Ir", "bonds_to_the_slab_Å": {"C1–Ir(s)": [1.89]}, "own_bonds_Å": {"C1–N2": 1.18, "N2–C3": 1.41, "C3–H4": 1.1, "C3–H5": 1.1, "C3–H6": 1.1}, "bader_charge_e": 0.06, "bader_charges_e": {"C1": 0.84, "N2": -1.41, "C3": 0.46, "H4": 0.06, "H5": 0.06, "H6": 0.06}, "work_function_eV": {"clean": 5.75, "with_it": 4.34}, "d_band_centre_of_the_bonded_atoms_when_clean_eV": -2.13, "largest_move_of_a_slab_atom_Å": 0.18, "wavenumbers_cm-1": "17 42 62 90 94 358 375 377 1029 1103 1105 1404 1435 1436 2186 2943 3010 3010", "poses_and_their_eV_above_it_on_the_structures_mesh": [["C to 1 Ir", 0.0], ["C to 3 Ir; N to 1 Ir", 0.07], ["C to 3 Ir", 0.11]], "structure_Å": "C1 0.00 0.00 2.07; N2 0.02 0.00 3.24; C3 0.08 0.00 4.65; H4 -0.05 -1.02 5.04; H5 1.06 0.39 4.98; H6 -0.71 0.65 5.06; Ir(s) -0.03 0.00 0.18"}, "run_times": ["a search for a fragment's poses with the learned potential PET-MAD (102 atoms): 459 s on 16 vCPUs (AMD EPYC).", "relaxations with a learned potential, and not DFT (102 atoms): 21 s on one shared H100.", "rev-vdW-DF2 relaxation of a slab, 6 runs (96 to 102 atoms): 58 to 395 s each on 16 vCPUs (AMD EPYC, Intel Xeon).", "rev-vdW-DF2 single point on a slab, with a search for lower electronic states, 4 runs (96 to 102 atoms): 37 to 1,222 s each on 16 vCPUs (AMD EPYC, Intel Xeon).", "r²SCAN+rVV10 single point on a slab, with a search for lower electronic states, 2 runs (96 to 102 atoms): 276 to 377 s each on 16 vCPUs (AMD EPYC).", "optB88-vdW single point on a slab, with a search for lower electronic states, 2 runs (96 to 102 atoms): 70 to 98 s each on 16 vCPUs (AMD EPYC).", "RPBE single point on a slab, with a search for lower electronic states, 2 runs (96 to 102 atoms): 52 to 69 s each on 16 vCPUs (AMD EPYC).", "rev-vdW-DF2 force constants of an adsorbate by finite differences in the DFT code (102 atoms): 3,408 s on 16 vCPUs (Intel Xeon)."]}